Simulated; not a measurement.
{"formula": "C14H10Br2CoN2S2", "space_group": "P2/c", "property": "electric field gradients and quadrupole couplings", "method": {"name": "r²SCAN+rVV10", "program": "dft", "known_error": "In our tests on 74 crystals, none a known magnet or with a U, 83 quadrupole couplings lay typically 10% from the measured ones, but small ones can be far off, and in four salts with nearly degenerate d orbitals Fe's Mössbauer splittings were mostly 1.6 to 3 times too large."}, "notes": ["The gradients are for atoms at rest. Vzz is the tensor's principal value of largest size. A coupling is the size of eQVzz/h, for the isotope's tabulated quadrupole moment Q (Stone, IAEA, INDC(NDS)-0833, 2021). A site's number counts its element's sites in the structure's order.", "The gradients are those of the magnetic state, whose order, uneven filling of the orbitals or slight distortion can give a site a gradient or an asymmetry that the structure's symmetry forbids. Where it makes a site's atoms differ, the largest is given. An NQR line leaves out the hyperfine field of that order, which would split it.", "Our tests had no ²H, and no ¹⁴N in a molecule. Where water or a CH₃, NH₃ or NH₄ group turns, a measured coupling is an average, and can be far smaller.", "The remaining notes are on the crystal's structure and ground state.", "Without a U, the gap in r²SCAN+rVV10 of a compound with moments on an open d shell can be several times too narrow.", "r²SCAN+rVV10 can choose the wrong magnetic order, or give one to a crystal that really has none."], "structure": {"cell": {"a": 7.593, "b": 6.947, "c": 15.485, "beta": 113.23}, "sites": [["N", "4g", 0.0936, 0.031, 0.362], ["H", "4g", 0.0672, 0.2213, 0.6949], ["H", "4g", 0.266, 0.382, 0.4181], ["H", "4g", 0.4274, 0.1301, 0.1644], ["H", "4g", 0.4237, 0.1957, 0.7975], ["H", "4g", 0.4893, 0.4499, 0.584], ["Co", "2e", 0, 0.2061, 0.25], ["C", "4g", 0.0354, 0.1458, 0.865], ["C", "4g", 0.2213, 0.09, 0.45], ["C", "4g", 0.262, 0.0522, 0.0199], ["C", "4g", 0.3027, 0.2726, 0.4722], ["C", "4g", 0.3923, 0.018, 0.1116], ["C", "4g", 0.4271, 0.3083, 0.5637], ["C", "4g", 0.4743, 0.1634, 0.6321], ["S", "4g", 0.1293, 0.2572, 0.972], ["Br", "4g", 0.2248, 0.4084, 0.2232]], "relaxed_in": "r²SCAN+rVV10", "starting_structure": "a measured one from the Crystallography Open Database"}, "values": {"sites": {"N": {"Vzz_1e21_V_per_m2": -4.72, "asymmetry": 0.39, "isotope": "14N", "quadrupole_coupling_size_MHz": 2.33, "highest_NQR_line_MHz": 1.98}, "H1": {"Vzz_1e21_V_per_m2": 2.78, "asymmetry": 0.07, "isotope": "2H", "quadrupole_coupling_size_MHz": 0.192, "highest_NQR_line_MHz": 0.148}, "H2": {"Vzz_1e21_V_per_m2": 2.84, "asymmetry": 0.08, "isotope": "2H", "quadrupole_coupling_size_MHz": 0.196, "highest_NQR_line_MHz": 0.151}, "H3": {"Vzz_1e21_V_per_m2": 2.8, "asymmetry": 0.08, "isotope": "2H", "quadrupole_coupling_size_MHz": 0.194, "highest_NQR_line_MHz": 0.149}, "H4": {"Vzz_1e21_V_per_m2": 2.88, "asymmetry": 0.05, "isotope": "2H", "quadrupole_coupling_size_MHz": 0.199, "highest_NQR_line_MHz": 0.152}, "H5": {"Vzz_1e21_V_per_m2": 2.87, "asymmetry": 0.05, "isotope": "2H", "quadrupole_coupling_size_MHz": 0.199, "highest_NQR_line_MHz": 0.151}, "Co": {"Vzz_1e21_V_per_m2": 6.86, "asymmetry": 0.51, "isotope": "59Co", "quadrupole_coupling_size_MHz": 69.7, "highest_NQR_line_MHz": 14.5}, "C1": {"Vzz_1e21_V_per_m2": -2.55, "asymmetry": 0.52}, "C2": {"Vzz_1e21_V_per_m2": -2.39, "asymmetry": 0.12}, "C3": {"Vzz_1e21_V_per_m2": -2.46, "asymmetry": 0.15}, "C4": {"Vzz_1e21_V_per_m2": 2.62, "asymmetry": 0.31}, "C5": {"Vzz_1e21_V_per_m2": 2.72, "asymmetry": 0.41}, "C6": {"Vzz_1e21_V_per_m2": 3.06, "asymmetry": 0.03}, "C7": {"Vzz_1e21_V_per_m2": 2.91, "asymmetry": 0.03}, "S": {"Vzz_1e21_V_per_m2": 16.1, "asymmetry": 0.53, "isotope": "33S", "quadrupole_coupling_size_MHz": 27.0, "highest_NQR_line_MHz": 14.1}, "Br": {"Vzz_1e21_V_per_m2": 19.4, "asymmetry": 0.09, "Vzz_axis": "towards a neighbouring Co", "isotope": "79Br", "quadrupole_coupling_size_MHz": 145, "highest_NQR_line_MHz": 72.5}}}, "ground_state": {"method": "r²SCAN+rVV10", "program": "dft", "energy_above_hull_meV_per_atom": 250, "magnetic_order": "antiferromagnetic"}, "notes_on_the_results": {"notes": ["Among the atoms of Br, Vzz lies along 2 different directions.", "By Löwdin's projections, Br's p orbital along the axis of Vzz holds 1.75 electrons, and the two across it 1.93 each on average. These counts move charge from anions to cations, so they compare only between sites with like neighbours, and to about 0.03 electron. In our tests an imbalance of under 0.2 electron followed the gradient poorly."]}, "run_times": {"this_property": ["r²SCAN+rVV10 single point with electric field gradients (124 atoms, 32 k-points, spin-polarised): 9.8 min on 16 vCPUs (Intel Xeon).", "r²SCAN+rVV10 single point (124 atoms, 32 k-points, spin-polarised): 10 min on 16 vCPUs (Intel Xeon).", "Together these used 5.3 vCPU-hours."]}}